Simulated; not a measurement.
{"property": "binding energies and charge levels of a defect pair", "host": "diamond", "formula": "C", "space_group": "Fd-3m", "defect": "Ge on a site of C next to N on a site of C", "symbol": "Ge_C–N_C", "method": "The defects' values and the gaps are calculated by DFT, and not measured. The main ones are the hybrid HSE06's, with r²SCAN's beside them where those were obtained. The program is the DFT code, a plane-wave PAW code, at 420 eV, with one mean-value k-point in each supercell. In every functional the cell is held at r²SCAN's lattice, and the host's sites and the distances between them are r²SCAN's. At each charge r²SCAN relaxed many starts in the small cell (sites, bonds made or broken, spins and random moves), and the best of those in the main cell. HSE06 then relaxed the best few at the charges that might be stable, with further starts where a carrier might settle on one atom. In the main cell the lowest states' energies add r²SCAN's change from that k-point to a 2×2×2 mesh. Charged cells have Kumagai and Oba's correction (Phys. Rev. B 89, 195205), by our own code, with the static permittivity. Band edges are the perfect crystal's in the same functional, a hybrid's from a coarse mesh plus r²SCAN's change to a fine one, and they aren't shifted to the measured gap. As a check of the size, r²SCAN's lowest structures were relaxed again in the large cell. There is no spin–orbit coupling, dispersion term or vibrational energy. Each run's spin is collinear and fixed. Open shells with no net spin were tried only on dangling bonds in a covalent crystal, or where some moments had turned over by themselves. Holes on separate anions were mostly tried only with parallel spins, so their net spin is undecided.", "known_error": "Against 60 measured levels of pairs, most of them in Si and none a deep one in an oxide, this method's HSE06 missed by 0.09 eV on average and by at most 0.42, so close levels or spins may be in the wrong order, and 14 of the 60 came out metastable or at or beyond a band's edge. Against 18 measured binding energies HSE06 missed by 0.21 eV on average and by at most 0.74, nearly always binding too strongly. Other functionals' values weren't checked against measurements. Levels in wide-gap oxides and nitrides are probably less sure, since they move with the share of exact exchange. The large cell moved about 95% of r²SCAN's levels and bindings by 0.09 eV or less, though it tends to move a layered host's further. Searching 61 defects again, with three times the random moves, found a lower state in HSE06 for 5 of them, by 0.2 to 0.5 eV, and at 7 of 183 stable charges.", "definitions": "The two parts are nearest neighbours of their kinds of site, and an interstitial lies beside its partner or on an atom beside it. A binding energy is the separate parts' energy less the pair's, so it's positive where they attract. At a fixed charge the parts share it in the cheapest way that their counted states allow, which may leave a hole (h⁺) or an electron (e⁻) to the crystal. At a given Fermi level each has its own stable charge, and electrons come and go at that level. A neutral defect is the lowest of its neutral state and its charged ones with their carriers given to the crystal, at the band's edge or self-trapped. Each charge has the lowest sites, shape and spin that were found for it, so a level may join states on unlike sites. Levels are thermodynamic. Stable charges, structures and unlabelled values are HSE06's. A level at or just beyond an edge is of a localised state, and may lie inside the real gap, above all where HSE06's is too narrow. Another functional's values are for the same charges, from its own valence band, and may lie outside its own gap. They're left out where no such state was obtained in it, or its lowest isn't counted. A state isn't counted if a carrier has over 30% of its weight spread on the far half of the atoms, so shallow, hydrogen-like levels are missing, and such a donor or acceptor shows as charged across the gap. Nor is one in which the host breaks down at an extreme charge, by joining its anions with more holes than the parts bring or by further atoms leaving their sites, though most that have a milder charge's shape do count, as do most pairs with v_O at +2. Such states weren't searched in full. A state's energy is its cell's less the perfect cell's, with its electrons exchanged at the valence band's top and no reservoir for its atoms. Its nearest atoms are in Å from its middle. An atom's moment is the spin in its share of the cell, which can be a neighbour's dangling bond's. A small v is a vacancy.", "notes_with_values_in_HSE06_unless_they_name_another_method": [], "band_gap_eV": {"HSE06": 5.3, "r2SCAN": 4.36}, "binding_energies": {"at_fixed_charge": [{"reaction": "Ge_C(0) + N_C(+1) → Ge_C–N_C(+1)", "binding_eV": {"HSE06": 1.17, "r2SCAN": 1.15, "r2SCAN_in_the_large_cell": 1.14}}, {"reaction": "Ge_C(0) + N_C(0) → Ge_C–N_C(0)", "binding_eV": {"HSE06": 1.01, "r2SCAN": 1.01, "r2SCAN_in_the_large_cell": 1.02}}, {"reaction": "Ge_C(0) + N_C(-1) → Ge_C–N_C(-1)", "binding_eV": {"HSE06": 1.27, "r2SCAN": 1.22, "r2SCAN_in_the_large_cell": 1.2}}], "by_fermi_level_in_HSE06": [{"fermi_level": "the valence band's top", "reaction": "Ge_C(0) + N_C(+1) → Ge_C–N_C(+1)", "binding_eV": {"HSE06": 1.17}}, {"fermi_level": "mid-gap", "reaction": "Ge_C(0) + N_C(+1) → Ge_C–N_C(+1)", "binding_eV": {"HSE06": 1.17}}, {"fermi_level": "the conduction band's bottom", "reaction": "Ge_C(0) + N_C(-1) → Ge_C–N_C(-1)", "binding_eV": {"HSE06": 1.27}}], "between_neutral_defects_in_HSE06": {"binding_eV": {"HSE06": 1.01}, "with_their_carriers_in_the_crystal": []}, "further_apart_in_r2SCAN": {"charge": 1, "about": "Some pairings beyond nearest neighbours, on the nearest pair's kinds of site, each relaxed once at its spin, with no search. A negative energy means that it's bound more strongly.", "pairings": [{"sites_apart_Å": 2.52, "energy_above_the_nearest_pair_eV": {"r2SCAN": 1.19}}, {"sites_apart_Å": 2.95, "energy_above_the_nearest_pair_eV": {"r2SCAN": 1.18}}, {"sites_apart_Å": 3.56, "energy_above_the_nearest_pair_eV": {"r2SCAN": 1.18}}]}}, "stable_charges_in_HSE06": [1, 0, -1], "charge_transition_levels": [{"transition": "(+1/0)", "above_valence_band_eV": {"HSE06": 3.6, "r2SCAN": 2.94, "r2SCAN_in_the_large_cell": 2.92}, "below_conduction_band_in_HSE06_eV": 1.71}, {"transition": "(0/-1)", "above_valence_band_eV": {"HSE06": 4.33, "r2SCAN": 3.83, "r2SCAN_in_the_large_cell": 3.82}, "below_conduction_band_in_HSE06_eV": 0.98}], "parts_alone": {"Ge_C": {"stable_charges_in_HSE06": [0], "charge_transition_levels": []}, "N_C": {"stable_charges_in_HSE06": [1, 0, -1], "charge_transition_levels": [{"transition": "(+1/0)", "above_valence_band_eV": {"HSE06": 3.44, "r2SCAN": 2.8, "r2SCAN_in_the_large_cell": 2.79}, "below_conduction_band_in_HSE06_eV": 1.87}, {"transition": "(0/-1)", "above_valence_band_eV": {"HSE06": 4.59, "r2SCAN": 4.04, "r2SCAN_in_the_large_cell": 4.01}, "below_conduction_band_in_HSE06_eV": 0.71}]}}, "states": [{"method": "HSE06, with r²SCAN's change to the finer mesh in its energy", "charge": 1, "stable_for_fermi_levels_eV": [0.0, 3.6], "net_spin_μB": 0, "structure": "One Ge lies on a 4-fold site of C, with 3 C at 1.76 to 1.77 Å and 1 N at 1.79 Å. One N lies on a 4-fold site of C, with 3 C at 1.52 Å and 1 Ge at 1.79 Å. Those two atoms are 1.79 Å apart.", "energy_eV": {"HSE06": -4171.69}, "of_which_Kumagai_Oba_correction_eV": 0.454, "nearest_atoms": ["Ge -0.52 -0.52 -0.52", "N 0.52 0.52 0.52", "C 1.32 1.32 -0.49", "C 1.32 -0.49 1.32", "C -0.49 1.32 1.32", "C -1.52 -1.52 0.54", "C -1.52 0.54 -1.52", "C 0.54 -1.52 -1.52"]}, {"method": "HSE06, with r²SCAN's change to the finer mesh in its energy", "charge": 0, "stable_for_fermi_levels_eV": [3.6, 4.33], "net_spin_μB": 1, "structure": "One Ge lies on a 4-fold site of C, with 1 N at 1.73 Å and 3 C at 1.77 to 1.79 Å. One N lies 0.34 Å from a 4-fold site of C, with 2 C at 1.42 to 1.43 Å and 1 Ge at 1.73 Å. Those two atoms are 1.73 Å apart. Its largest moments, in μB, are 0.57 on C and 0.19 on N.", "energy_eV": {"HSE06": -4168.092}, "of_which_Kumagai_Oba_correction_eV": 0, "nearest_atoms": ["Ge -0.44 0.60 -0.44", "N 0.44 -0.60 0.44", "C -0.47 -1.26 1.31", "C 1.32 -1.26 -0.47", "C 0.57 1.63 -1.47", "C -1.47 1.64 0.57", "C -1.48 -0.40 -1.48", "C 1.46 0.80 1.46"]}, {"method": "HSE06, with r²SCAN's change to the finer mesh in its energy", "charge": -1, "stable_for_fermi_levels_eV": [4.33, 5.3], "net_spin_μB": 0, "structure": "One Ge lies on a 4-fold site of C, with 1 N at 1.70 Å and 3 C at 1.78 to 1.85 Å. One N lies 0.53 Å from a 4-fold site of C, with 2 C at 1.37 Å and 1 Ge at 1.70 Å. Those two atoms are 1.70 Å apart.", "energy_eV": {"HSE06": -4163.763}, "of_which_Kumagai_Oba_correction_eV": 0.165, "nearest_atoms": ["Ge -0.35 0.69 -0.35", "N 0.35 -0.69 0.35", "C -0.50 -1.23 1.29", "C 1.29 -1.22 -0.50", "C 0.56 1.73 -1.47", "C -1.47 1.73 0.56", "C -1.46 -0.28 -1.46"]}], "search": {"charges_tried": [-3, -2, -1, 0, 1, 2, 3], "r2SCAN_relaxations_in_the_small_cell": 289, "r2SCAN_relaxations_in_the_main_cell": 19, "HSE06_relaxations": 7}, "host_crystal": {"lattice": "relaxed in r²SCAN", "primitive_cell_Å": ["0.0000 1.7800 -1.7800", "-1.7800 -1.7800 0.0000", "0.0000 1.7800 1.7800"], "atoms_Å": ["C -1.3350 0.4450 -1.3350", "C -0.4450 1.3350 1.3350"], "static_permittivity_in_r2SCAN_xx_yy_zz": [5.8, 5.8, 5.8], "supercells": {"small": {"atoms": 96, "nearest_image_Å": 8.7}, "main": {"atoms": 216, "nearest_image_Å": 10.7, "matrix": [[-3, 0, 3], [-3, 0, -3], [-3, -6, -3]], "k_point": [0.23, -0.23, -0.25]}, "large": {"atoms": 512, "nearest_image_Å": 14.2}}}, "run_times": ["search of many r²SCAN relaxations, four at a time, in the small cell, 10 runs (96 atoms): 167 to 665 s each on 16 vCPUs (AMD EPYC).", "r²SCAN relaxation, in the main cell, 23 runs: 29 to 258 s each on 8 vCPUs (AMD EPYC, Intel Xeon).", "HSE06 band edges, in the primitive cell (2 atoms): 8 s on 32 vCPUs (AMD EPYC).", "r²SCAN band edges, in the primitive cell, 2 runs (2 atoms): 6 to 27 s each on 32 vCPUs (AMD EPYC).", "HSE06 relaxation, in the main cell, 8 runs: 4 to 12 s each on one H100.", "r²SCAN single point, in the main cell on 2×2×2 k-points, 11 runs: 32 to 97 s each on 16 vCPUs (AMD EPYC, Intel Xeon).", "r²SCAN single point, in the main cell, 3 runs: 26 to 46 s each on 8 vCPUs (AMD EPYC).", "r²SCAN relaxation, in the large cell: 44 s on 32 vCPUs (AMD EPYC).", "r²SCAN relaxation, in the large cell, 3 runs: 5 to 8 s each on one H100."]}